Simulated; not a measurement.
{"step": "C2H2* → 2 CH*", "face": "Pt(111)", "about": "Part of a network of reactions for the thermal atomic layer deposition of Pt on itself. The slab was cut from the crystal at rev-vdW-DF2's lattice (a = 3.954 Å), and is 6.8 Å thick, with its lowest 50% of atoms held. In rev-vdW-DF2's tests of this slab with Cl, CO and an adatom, a finer k-mesh than the energies' moved an energy of adsorption by up to 0.02 eV (1.5%), a wider cell (where the site was the same) by 0.03 eV (1.7%), and more held layers by 0.04 eV (2.7%), where the percentages are of those energies' mean size.", "method": "Plane-wave PAW DFT in our DFT code. rev-vdW-DF2 made the structures and vibrations, from starts that learned potentials proposed, and r²SCAN+rVV10, optB88-vdW and RPBE are single points on those structures. optB88-vdW is close kin to rev-vdW-DF2, so their agreement shows little, and RPBE has no dispersion, so it binds large fragments too weakly. A star marks what is adsorbed. Each fragment is alone in its cell on a clean face, where a film that grows is crowded and rough. Energies are electronic, with no zero-point energy unless they say so. The slab is Pt76, with its lowest 38 atoms held, in a cell of 1.29 nm² by 22.5 Å, with a dipole correction. Its k-mesh is 2×2 shifted for structures and 3×3 shifted for energies, which are extrapolated from a Gaussian smearing of 0.2 eV. Each energy had a search for lower electronic states. rev-vdW-DF2's also tested for a magnet, and the other methods have spin only where it found one. Wavenumbers are with the slab held still, so by the reduced mass the stretch of a bond to one of its atoms is too low, by up to about half where that atom is much the lighter. Reactants and products are each at their lowest found, and apart, from runs that aren't among those timed here. Free molecules and solids were relaxed in rev-vdW-DF2 too, in cells and meshes of their own, and each method has one cutoff for them and the slab. Atoms count as bonded within 1.22 times the sum of their covalent radii plus 0.1 Å, and hollows of different stacking aren't told apart.", "search": "The learned potential PET-MAD began 18 scans and 40 guesses with the bonds half made, and refined the lowest, which it also tried at 24 other places. Another learned potential climbed from 32 copies of the lowest tops. A second search began from a low pose of C2H2* that DFT had relaxed, and DFT also tried pulling that apart. DFT tried 3 of the lowest paths, and a lower one may exist. Moves between sites and conformers are taken to be faster than the step. One calculator jumped between all these structures, which is the likely cause of any warning on its trajectory's energy.", "known_errors": ["Against 15 barriers of small molecules on Ru, Rh, Ir and NiAl, derived from measurements (three are those of functionals that match molecular beams, one of them RPBE), the mean absolute error was 0.41 eV (46% of the mean size) in rev-vdW-DF2, 0.50 (55%) in r²SCAN+rVV10, 0.35 (39%) in optB88-vdW and 0.16 (18%) in RPBE. On average rev-vdW-DF2 put the 7 from the gas 0.56 eV (77%) too low, the 5 splittings on the surface 0.29 eV (31%) too low and the 3 recombinations 0.28 eV (22%) too high. In rev-vdW-DF2, 29 differences between them of over 0.2 eV (0.87 on average) were 58% off, and 86% had the right sign. So rev-vdW-DF2 missed our pass mark (0.2 eV and 25%, with differences under 50% off and 85% right in sign). RPBE met it. Trends between faces are barely tested. No measured case had a halogen, a precursor or a large ligand, or was on Mo or a silicide.", "A random 162 steps were searched again on PET-MAD alone, about three times as hard and from another seed. In rev-vdW-DF2 its top was over 0.1 eV lower (about 14% of a typical barrier) in 24, and that much higher in 11. Only 10 of the lower ones were converged saddles that lead to the products, and those were at most 0.5 eV lower.", "As a test of the program alone, VASP made r²SCAN+rVV10 single points on the same structures for 1099 steps of smaller fragments without spin. Its barriers differed from our DFT code's by a mean 0.004 eV (0.6% of their mean size), and by at most 0.03."], "outcome": "On the lowest proposed path DFT found no saddle, and its start relaxed straight to the products. The top is no stationary point: DFT relaxed it with its reacting coordinates held where PET-MAD's path was highest, and with springs on any other bond within the adsorbate that was about to part.", "top_above_the_reactants_eV": {"rev-vdW-DF2": 0.93, "r²SCAN+rVV10": 0.89, "optB88-vdW": 0.97, "RPBE": 0.95, "range": "0.08 eV, 9% of their mean size (0.08 eV without RPBE)"}, "top_above_the_free_molecule_eV": {"rev-vdW-DF2": -1.77, "r²SCAN+rVV10": -2.18, "optB88-vdW": -1.57, "RPBE": -0.96, "range": "1.22 eV, 75% of their mean size (0.61 eV without RPBE)", "signs": "agree"}, "reaction_energy_eV": {"rev-vdW-DF2": -0.65, "r²SCAN+rVV10": -0.79, "optB88-vdW": -0.61, "RPBE": -0.66, "range": "0.18 eV, 27% of their mean size (0.18 eV without RPBE)", "signs": "agree"}, "rates": {"about": "By transition-state theory, at kT/h over the highest in free energy of the top and the two sides, with no tunnelling, diffusion or count of equivalent paths. Where two fragments meet, a constant is per site, and is to be multiplied by both coverages. The adsorbate's atoms vibrate harmonically on a rigid slab, with imaginary modes and those under 50 cm⁻¹ raised to that, which understates the entropy of what is loosely bound.", "°C": [200, 300, 400], "forward": {"rev-vdW-DF2_zero_point_change_to_the_top_eV": -0.06, "rev-vdW-DF2_prefactor_over_the_top_at_300_°C_per_s": "4.5e+12", "log10_rate_constant_per_s": {"rev-vdW-DF2": [3.4, 5.0, 6.2], "r²SCAN+rVV10": [3.8, 5.3, 6.5], "optB88-vdW": [3.0, 4.7, 5.9], "RPBE": [3.1, 4.8, 6.0], "range": [0.8, 0.6, 0.6], "range_without_RPBE": [0.8, 0.6, 0.6]}}, "backward": {"rev-vdW-DF2_zero_point_change_to_the_top_eV": -0.01, "rev-vdW-DF2_prefactor_over_the_top_at_300_°C_per_s": "7.4e+12", "log10_rate_constant_per_s": {"rev-vdW-DF2": [-3.9, -0.9, 1.2], "r²SCAN+rVV10": [-5.0, -1.8, 0.4], "optB88-vdW": [-3.9, -0.9, 1.1], "RPBE": [-4.2, -1.2, 0.9], "range": [1.1, 0.9, 0.8], "range_without_RPBE": [1.1, 0.9, 0.8]}}, "from_the_gas": {"about": "Of an ideal gas that is trapped at every collision, and then either leaves or takes this step, on 15 sites a nm².", "collisions_per_site_and_s_at_10_Pa": [16000.0, 14000.0, 13000.0], "log10_chance_per_collision": {"rev-vdW-DF2": [0.0, 0.0, 0.0], "r²SCAN+rVV10": [0.0, 0.0, 0.0], "optB88-vdW": [0.0, 0.0, 0.0], "RPBE": [0.0, 0.0, 0.0], "range": [0.0, 0.0, 0.0], "range_without_RPBE": [0.0, 0.0, 0.0]}}}, "in_rev-vdW-DF2": {"apart": {"C2H2*": "C to 2 Pt (×2)", "CH*": "C to 3 Pt"}, "along_the_path": {"top": {"eV_against_the_top_on_the_structures_mesh": 0.0, "parting_C1–C3_Å": 2.39, "bonded": "C to 3 Pt (×2)"}, "after": {"eV_against_the_top_on_the_structures_mesh": -0.14, "parting_C1–C3_Å": 2.3, "bonded": "C to 3 Pt (×2)"}}, "at_the_top": {"bonds_to_the_slab_Å": {"C1–Pt(s)": [1.89, 1.98, 2.48], "C3–Pt(s)": [1.94, 2.02, 2.07]}, "own_bonds_Å": {"C1–H2": 1.1, "C3–H4": 1.1}, "bader_charge_e": -0.22, "bader_charges_e": {"C1": -0.21, "H2": 0.12, "C3": -0.23, "H4": 0.1}, "work_function_eV": {"clean": 5.95, "with_it": 5.48}, "d_band_centre_of_the_bonded_atoms_when_clean_eV": -2.18, "largest_move_of_a_slab_atom_Å": 0.3, "wavenumbers_cm-1": "226i 388 508 564 606 666 697 778 872 899 2998 3019", "structure_Å": "C1 0.00 0.00 1.33; H2 0.02 -0.13 2.42; C3 2.38 -0.21 1.27; H4 2.42 -0.22 2.37; Pt(s) 1.47 -1.69 0.26; Pt(s) -1.25 -0.64 0.06; Pt(s) 1.20 1.17 0.28; Pt(s) 3.90 0.00 0.09"}}, "notes": ["No barrier was sought between the gas and its adsorbed state."], "run_times": ["a search for a fragment's poses with the learned potential PET-MAD (80 atoms): 116 s on 16 vCPUs (AMD EPYC).", "a search for a step's saddles with the learned potential PET-MAD, 2 runs (80 atoms): 586 to 760 s each on 16 vCPUs (AMD EPYC).", "rev-vdW-DF2 search for a saddle and its ends in our DFT code, with the learned potential PET-MAD choosing the steps, 4 runs (80 atoms): 489 to 3,497 s each on 16 vCPUs (AMD EPYC, Intel Xeon).", "rev-vdW-DF2 relaxation of a slab in our DFT code (76 atoms): 85 s on 16 vCPUs (Intel Xeon).", "rev-vdW-DF2 single point on a slab in our DFT code, with a search for lower electronic states, 3 runs (76 to 80 atoms): 46 to 887 s each on 16 vCPUs (AMD EPYC, Intel Xeon).", "r²SCAN+rVV10 single point on a slab in our DFT code, with a search for lower electronic states, 2 runs (76 to 80 atoms): 172 to 208 s each on 16 vCPUs (AMD EPYC).", "optB88-vdW single point on a slab in our DFT code, with a search for lower electronic states, 2 runs (76 to 80 atoms): 71 to 268 s each on 16 vCPUs (AMD EPYC, Intel Xeon).", "RPBE single point on a slab in our DFT code, with a search for lower electronic states, 2 runs (76 to 80 atoms): 73 to 78 s each on 16 vCPUs (AMD EPYC, Intel Xeon).", "searches for saddles and their ends with a learned potential, and not DFT (80 atoms): 14 s on one shared H100.", "rev-vdW-DF2 force constants of an adsorbate by finite differences in our DFT code (80 atoms): 2,152 s on 16 vCPUs (Intel Xeon)."]}